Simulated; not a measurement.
{"material": "amorphous Sc₀.₇Ba₀.₃O₀.₈₂N₀.₃₅ on AlGaAs₂", "family": "amorphous insulators on silicon, germanium and other cubic channels", "design": {"channel": "AlGaAs2", "host": "Sc", "guest": "Ba", "share": 0.3, "nitrogen": 0.3}, "what": "one periodic stack of amorphous Sc₀.₇Ba₀.₃O₀.₈₂N₀.₃₅ and AlGaAs₂(001), with two interfaces", "formula": "Al24Ba18Ga24Sc42As40N24O57", "method": "A stack is periodic, with two abrupt interfaces on AlGaAs₂(001), and has no native oxide, interlayer, hydrogen or fixed charge. Both of the channel's faces end in Al and Ga. The insulator has just enough extra anions to take the electrons of the faces' cut bonds. The channel is an unstrained, ordered cell of eight atoms, and not a random alloy. The insulator was melted and quenched between the faces by the learned potential PET-MAD, with every mass set to 25 u, under restraints that keep the channel whole, its back bonds free of anions, the anions apart and the film unpolarised. Then r²SCAN relaxed it for up to about eight steps at one k-point, with the channel's inner planes held, and lined up the two sides by the potentials at their atoms. The insulator's edges are medians over 6 cells of the glass alone, which PET-MAD quenched and r²SCAN relaxed. They are from PBE0 with 1/ε∞ of exact exchange, in one snapshot of PET-MAD's zero-point and 300 K vibrations. The channel's edges are HSE06's at r²SCAN's lattice, with the valence edge raised as spin–orbit coupling raises r²SCAN's. The code is our DFT code, but for the channel's lattice and spin–orbit shift and the glass's ε∞, which are VASP's.", "check_against_measurements": {"summary": "This method failed its check, against internal photoemission from one group on 12 channels and photoemission from seven groups on silicon. Between channels, a change in the insulator's conduction edge over the channel's valence edge was 0.68 eV off (root mean square), where 0.5 was allowed and predicting no change gives 0.70. A change of insulator was 0.69 eV off for electrons, against 0.64, and 0.87 for holes, against 0.92. Without silica, both were about twice as far off as predicting no change. Against internal photoemission, the conduction edges of insulators other than silica lay 0.5 eV too low on silicon, on average, and 0.5 eV too high on germanium. Barriers for holes were 0.7 eV too high on average, and Al₂O₃'s and HfO₂'s on silicon 0.9 to 2.3 eV too high. Nine of the alloy channels weren't compared, SiGe among them. The channel's gap, which the barrier for electrons subtracts, is unchecked, as are the density, the permittivity and the bonds.", "properties": {}}, "caveats": ["The potential feels no long-range field, and it sets where the ions near the interface end up, and so the interface's dipole. Melting eight pairs again in r²SCAN moved their mean barriers by up to 0.7 eV, and the standard errors leave that out.", "A stack has a gap if r²SCAN gives it over 0.3 eV at its one k-point. The others are averaged in, and the mean is unsound if they are the majority.", "By our own rule, a cell is partly crystallised if its cations' strongest Bragg peak is over half a perfect crystal's. Glassy ones have 0.15 to 0.4 of it, and some lie between.", "The hybrid's gaps of these glasses can miss those of real films by about 2 eV either way. Silica's is 9.9 eV against a measured 8.9 (Afanas'ev and Stesmans, 2000)."], "this_stack": {"electron_barrier_ev": 0.617, "hole_barrier_ev": 1.116, "r2scan_gap_at_one_k_point_ev": 1.679}, "mean_of_all_stacks": {"electron_barrier_ev": 0.566, "hole_barrier_ev": 1.17, "percent_with_a_gap": 100.0}, "partly_crystallised": false, "strongest_bragg_peak_of_the_cations": 0.185, "mean_atom_of_the_channel_faces": {"bonds_to_insulator_anions": 2.0, "bonds_to_insulator_cations": 0.188, "bonds_along_the_face": 0.0, "share_with_under_four_bonds": 0.062}, "largest_force_left_ev_angstrom": 0.645, "quench_ps": 13.8, "structure_from_learned_potential": {"lattice_angstrom": [[11.347, 0.0, 0.0], [0.0, 11.347, 0.0], [0.0, 0.0, 34.698]], "sites_fractional": [["Al", 0.0184, 0.9989, 0.4122], ["Ga", 0.236, 0.2094, 0.405], ["Al", 0.0296, 0.5252, 0.4155], ["Ga", 0.2368, 0.7366, 0.4034], ["Al", 0.5151, 0.0157, 0.4143], ["Ga", 0.6993, 0.2206, 0.4158], ["Al", 0.5135, 0.5213, 0.4054], ["Ga", 0.7347, 0.7128, 0.4122], ["As", 0.1245, 0.3706, 0.3718], ["As", 0.3786, 0.1073, 0.3665], ["As", 0.1156, 0.8686, 0.3668], ["As", 0.38, 0.6323, 0.3645], ["As", 0.6253, 0.3723, 0.3692], ["As", 0.866, 0.119, 0.3739], ["As", 0.6328, 0.8743, 0.3721], ["As", 0.8804, 0.6155, 0.3706], ["Al", 0.9943, 0.2479, 0.3296], ["Ga", 0.2459, 0.9946, 0.326], ["Al", 0.9918, 0.7433, 0.3267], ["Ga", 0.2496, 0.4971, 0.3277], ["Al", 0.499, 0.2475, 0.3278], ["Ga", 0.7507, 0.9963, 0.3281], ["Al", 0.5072, 0.7588, 0.3268], ["Ga", 0.7515, 0.4962, 0.3279], ["As", 0.1246, 0.125, 0.2862], ["As", 0.3754, 0.375, 0.2862], ["As", 0.1246, 0.625, 0.2862], ["As", 0.3754, 0.875, 0.2862], ["As", 0.6246, 0.125, 0.2862], ["As", 0.8754, 0.375, 0.2862], ["As", 0.6246, 0.625, 0.2862], ["As", 0.8754, 0.875, 0.2862], ["Al", 0.0, 0.0, 0.2453], ["Ga", 0.25, 0.25, 0.2453], ["Al", 0.0, 0.5, 0.2453], ["Ga", 0.25, 0.75, 0.2453], ["Al", 0.5, 0.0, 0.2453], ["Ga", 0.75, 0.25, 0.2453], ["Al", 0.5, 0.5, 0.2453], ["Ga", 0.75, 0.75, 0.2453], ["As", 0.1246, 0.375, 0.2044], ["As", 0.3754, 0.125, 0.2044], ["As", 0.1246, 0.875, 0.2044], ["As", 0.3754, 0.625, 0.2044], ["As", 0.6246, 0.375, 0.2044], ["As", 0.8754, 0.125, 0.2044], ["As", 0.6246, 0.875, 0.2044], ["As", 0.8754, 0.625, 0.2044], ["Al", 0.0, 0.25, 0.1635], ["Ga", 0.25, 0.0, 0.1635], ["Al", 0.0, 0.75, 0.1635], ["Ga", 0.25, 0.5, 0.1635], ["Al", 0.5, 0.25, 0.1635], ["Ga", 0.75, 0.0, 0.1635], ["Al", 0.5, 0.75, 0.1635], ["Ga", 0.75, 0.5, 0.1635], ["As", 0.1246, 0.125, 0.1226], ["As", 0.3754, 0.375, 0.1226], ["As", 0.1246, 0.625, 0.1226], ["As", 0.3754, 0.875, 0.1226], ["As", 0.6246, 0.125, 0.1226], ["As", 0.8754, 0.375, 0.1226], ["As", 0.6246, 0.625, 0.1226], ["As", 0.8754, 0.875, 0.1226], ["Al", 0.9954, 0.9983, 0.0824], ["Ga", 0.2561, 0.2469, 0.0818], ["Al", 0.0002, 0.4977, 0.0818], ["Ga", 0.2534, 0.7507, 0.0813], ["Al", 0.5012, 0.0003, 0.0815], ["Ga", 0.7528, 0.2455, 0.0813], ["Al", 0.5022, 0.5038, 0.08], ["Ga", 0.7484, 0.7483, 0.0788], ["As", 0.1287, 0.371, 0.0416], ["As", 0.3774, 0.1201, 0.0395], ["As", 0.1129, 0.8672, 0.0438], ["As", 0.3911, 0.6407, 0.0351], ["As", 0.6275, 0.3719, 0.0405], ["As", 0.8749, 0.1178, 0.039], ["As", 0.6211, 0.8859, 0.0348], ["As", 0.8776, 0.6128, 0.0356], ["Al", 0.0164, 0.2304, 0.9996], ["Ga", 0.2168, 0.0124, 0.0055], ["Al", 0.0292, 0.7231, 0.9973], ["Ga", 0.2213, 0.5371, 0.0113], ["Al", 0.5089, 0.2443, 0.9978], ["Ga", 0.7204, 0.0473, 0.9922], ["Al", 0.4476, 0.837, 0.991], ["Ga", 0.7923, 0.4398, 0.9997], ["O", 0.9113, 0.201, 0.9079], ["Ba", 0.479, 0.0992, 0.5638], ["Sc", 0.9977, 0.5426, 0.7144], ["Sc", 0.5539, 0.5306, 0.4854], ["O", 0.628, 0.5675, 0.6354], ["O", 0.5239, 0.9095, 0.4505], ["Ba", 0.4103, 0.7541, 0.5814], ["Sc", 0.7792, 0.6164, 0.6663], ["O", 0.2041, 0.5138, 0.5127], ["O", 0.5238, 0.8744, 0.9484], ["O", 0.0466, 0.6154, 0.7673], ["N", 0.5917, 0.9727, 0.7685], ["O", 0.0689, 0.9047, 0.6397], ["O", 0.6239, 0.6022, 0.4316], ["O", 0.1729, 0.3464, 0.7834], ["Sc", 0.2477, 0.7364, 0.9416], ["Ba", 0.983, 0.2506, 0.4521], ["O", 0.9882, 0.3919, 0.8464], ["Ba", 0.4312, 0.5844, 0.8071], ["Sc", 0.1813, 0.9475, 0.5971], ["N", 0.8608, 0.677, 0.7167], ["Ba", 0.4703, 0.3124, 0.6968], ["Sc", 0.0418, 0.4594, 0.5135], ["O", 0.6985, 0.5275, 0.8095], ["Sc", 0.733, 0.0594, 0.8835], ["N", 0.5341, 0.6624, 0.745], ["N", 0.1189, 0.1253, 0.8438], ["O", 0.7697, 0.9943, 0.9404], ["N", 0.9075, 0.2389, 0.6147], ["O", 0.1532, 0.7977, 0.8992], ["N", 0.7137, 0.2241, 0.563], ["O", 0.8329, 0.0186, 0.5976], ["N", 0.569, 0.9744, 0.8755], ["O", 0.9535, 0.7965, 0.962], ["N", 0.0793, 0.0873, 0.5825], ["Ba", 0.7447, 0.9691, 0.4683], ["O", 0.0303, 0.8721, 0.7271], ["Ba", 0.0558, 0.7706, 0.487], ["Sc", 0.2224, 0.5293, 0.6561], ["Sc", 0.2642, 0.2327, 0.9489], ["N", 0.1306, 0.1308, 0.9775], ["Sc", 0.5209, 0.0492, 0.9288], ["Sc", 0.4426, 0.2884, 0.4562], ["Sc", 0.4233, 0.8175, 0.4847], ["O", 0.0149, 0.2881, 0.5315], ["Sc", 0.5549, 0.8294, 0.729], ["O", 0.2793, 0.2354, 0.4566], ["O", 0.6695, 0.4958, 0.7093], ["Sc", 0.4765, 0.9562, 0.6598], ["Sc", 0.5134, 0.7887, 0.8918], ["O", 0.4076, 0.3264, 0.9699], ["Sc", 0.4288, 0.0544, 0.7457], ["N", 0.621, 0.1632, 0.9698], ["O", 0.347, 0.2096, 0.7456], ["O", 0.8526, 0.7488, 0.6346], ["Sc", 0.9778, 0.7949, 0.6777], ["O", 0.6074, 0.025, 0.6236], ["Sc", 0.7533, 0.9477, 0.7937], ["Ba", 0.7461, 0.7594, 0.9547], ["Ba", 0.2134, 0.0604, 0.5001], ["O", 0.775, 0.2224, 0.4661], ["Ba", 0.514, 0.4796, 0.9303], ["N", 0.0534, 0.857, 0.8117], ["O", 0.3544, 0.9541, 0.6166], ["N", 0.5896, 0.8098, 0.6698], ["Ba", 0.2663, 0.9789, 0.8698], ["N", 0.8399, 0.0613, 0.7584], ["Sc", 0.972, 0.0625, 0.6346], ["Sc", 0.898, 0.164, 0.563], ["Sc", 0.0814, 0.7261, 0.8504], ["O", 0.2677, 0.6088, 0.6075], ["Sc", 0.7324, 0.1587, 0.6221], ["Ba", 0.7717, 0.4573, 0.5877], ["Sc", 0.9737, 0.0409, 0.7213], ["O", 0.7119, 0.2296, 0.6812], ["O", 0.6779, 0.225, 0.8887], ["N", 0.5631, 0.1529, 0.4365], ["Ba", 0.228, 0.8145, 0.7584], ["N", 0.8892, 0.4692, 0.6627], ["O", 0.1532, 0.3858, 0.6157], ["Sc", 0.767, 0.66, 0.8423], ["Sc", 0.2993, 0.5803, 0.4698], ["Ba", 0.3608, 0.443, 0.5618], ["Sc", 0.0775, 0.2916, 0.7352], ["Sc", 0.5307, 0.6087, 0.6825], ["Sc", 0.0152, 0.337, 0.6509], ["Sc", 0.7965, 0.3726, 0.7024], ["O", 0.8394, 0.0249, 0.8407], ["N", 0.4251, 0.4672, 0.4453], ["O", 0.3832, 0.5157, 0.678], ["O", 0.9722, 0.9632, 0.4588], ["Sc", 0.9429, 0.7613, 0.767], ["N", 0.838, 0.9896, 0.677], ["Sc", 0.4951, 0.9418, 0.8193], ["N", 0.9254, 0.3836, 0.7461], ["O", 0.1287, 0.0988, 0.4222], ["O", 0.0257, 0.1813, 0.6851], ["N", 0.3468, 0.0207, 0.8], ["Sc", 0.0842, 0.4799, 0.805], ["O", 0.1553, 0.8335, 0.5549], ["O", 0.3017, 0.8771, 0.9777], ["Ba", 0.8033, 0.3163, 0.8122], ["O", 0.164, 0.3281, 0.9152], ["O", 0.6518, 0.6859, 0.888], ["Sc", 0.6816, 0.3005, 0.51], ["N", 0.4355, 0.6464, 0.5072], ["O", 0.3994, 0.6759, 0.922], ["O", 0.4397, 0.7829, 0.8387], ["N", 0.7081, 0.4782, 0.5127], ["Sc", 0.0038, 0.0298, 0.8103], ["O", 0.1265, 0.4149, 0.6953], ["O", 0.3935, 0.9318, 0.5256], ["O", 0.8042, 0.741, 0.4611], ["O", 0.0956, 0.653, 0.6749], ["Sc", 0.7114, 0.0732, 0.713], ["O", 0.0916, 0.1152, 0.7617], ["Sc", 0.2337, 0.1707, 0.7922], ["Ba", 0.0004, 0.9848, 0.9282], ["O", 0.7359, 0.4461, 0.9482], ["O", 0.3605, 0.1085, 0.9245], ["Sc", 0.7682, 0.2656, 0.9355], ["O", 0.1903, 0.596, 0.8313], ["N", 0.7759, 0.763, 0.7933], ["O", 0.2926, 0.2262, 0.5535], ["O", 0.9076, 0.3295, 0.9797], ["O", 0.3936, 0.9038, 0.7155], ["Sc", 0.828, 0.5768, 0.4861], ["Sc", 0.7094, 0.6147, 0.7565], ["Ba", 0.9996, 0.5002, 0.9208], ["N", 0.9648, 0.4804, 0.461], ["N", 0.1404, 0.624, 0.9749], ["O", 0.2776, 0.7759, 0.455], ["Ba", 0.0524, 0.6766, 0.5936], ["O", 0.1493, 0.6156, 0.4282], ["O", 0.5292, 0.0886, 0.6972], ["Sc", 0.7412, 0.8953, 0.6376], ["Sc", 0.1382, 0.2511, 0.5757], ["Sc", 0.0531, 0.2548, 0.8764], ["O", 0.9411, 0.5909, 0.5331], ["O", 0.9275, 0.6484, 0.8657], ["O", 0.5076, 0.3346, 0.507]]}, "structure_after_r2scan": {"lattice_angstrom": [[11.347, 0.0, 0.0], [0.0, 11.347, 0.0], [0.0, 0.0, 34.698]], "sites_fractional": [["Al", 0.0143, 0.0077, 0.412], ["Ga", 0.2351, 0.2121, 0.4059], ["Al", 0.0286, 0.5294, 0.4158], ["Ga", 0.2354, 0.7432, 0.403], ["Al", 0.5165, 0.0175, 0.4125], ["Ga", 0.7004, 0.2271, 0.4159], ["Al", 0.5116, 0.5268, 0.4053], ["Ga", 0.7313, 0.7202, 0.4117], ["As", 0.1246, 0.3734, 0.3724], ["As", 0.3761, 0.1097, 0.3665], ["As", 0.1133, 0.8744, 0.3669], ["As", 0.378, 0.6364, 0.3643], ["As", 0.6234, 0.3764, 0.3692], ["As", 0.8646, 0.1252, 0.3735], ["As", 0.6331, 0.8766, 0.3705], ["As", 0.8786, 0.6189, 0.3708], ["Al", 0.9959, 0.25, 0.3301], ["Ga", 0.2459, 0.9958, 0.326], ["Al", 0.9926, 0.7447, 0.3271], ["Ga", 0.2493, 0.4977, 0.3282], ["Al", 0.4989, 0.2483, 0.3281], ["Ga", 0.7529, 0.9991, 0.3279], ["Al", 0.5074, 0.7594, 0.3265], ["Ga", 0.7522, 0.4978, 0.3281], ["As", 0.1246, 0.125, 0.2862], ["As", 0.3754, 0.375, 0.2862], ["As", 0.1246, 0.625, 0.2862], ["As", 0.3754, 0.875, 0.2862], ["As", 0.6246, 0.125, 0.2862], ["As", 0.8754, 0.375, 0.2862], ["As", 0.6246, 0.625, 0.2862], ["As", 0.8754, 0.875, 0.2862], ["Al", 0.0, 0.0, 0.2453], ["Ga", 0.25, 0.25, 0.2453], ["Al", 0.0, 0.5, 0.2453], ["Ga", 0.25, 0.75, 0.2453], ["Al", 0.5, 0.0, 0.2453], ["Ga", 0.75, 0.25, 0.2453], ["Al", 0.5, 0.5, 0.2453], ["Ga", 0.75, 0.75, 0.2453], ["As", 0.1246, 0.375, 0.2044], ["As", 0.3754, 0.125, 0.2044], ["As", 0.1246, 0.875, 0.2044], ["As", 0.3754, 0.625, 0.2044], ["As", 0.6246, 0.375, 0.2044], ["As", 0.8754, 0.125, 0.2044], ["As", 0.6246, 0.875, 0.2044], ["As", 0.8754, 0.625, 0.2044], ["Al", 0.0, 0.25, 0.1635], ["Ga", 0.25, 0.0, 0.1635], ["Al", 0.0, 0.75, 0.1635], ["Ga", 0.25, 0.5, 0.1635], ["Al", 0.5, 0.25, 0.1635], ["Ga", 0.75, 0.0, 0.1635], ["Al", 0.5, 0.75, 0.1635], ["Ga", 0.75, 0.5, 0.1635], ["As", 0.1246, 0.125, 0.1226], ["As", 0.3754, 0.375, 0.1226], ["As", 0.1246, 0.625, 0.1226], ["As", 0.3754, 0.875, 0.1226], ["As", 0.6246, 0.125, 0.1226], ["As", 0.8754, 0.375, 0.1226], ["As", 0.6246, 0.625, 0.1226], ["As", 0.8754, 0.875, 0.1226], ["Al", 0.9939, 0.9999, 0.0814], ["Ga", 0.2541, 0.2489, 0.0824], ["Al", 0.0004, 0.4981, 0.0825], ["Ga", 0.2535, 0.7505, 0.081], ["Al", 0.5004, 0.998, 0.0797], ["Ga", 0.7535, 0.2447, 0.0811], ["Al", 0.5001, 0.5036, 0.0812], ["Ga", 0.7461, 0.7494, 0.0789], ["As", 0.1255, 0.3708, 0.0423], ["As", 0.3775, 0.1269, 0.0406], ["As", 0.1165, 0.8722, 0.0425], ["As", 0.3912, 0.6375, 0.0381], ["As", 0.6283, 0.3759, 0.0419], ["As", 0.8715, 0.1173, 0.0375], ["As", 0.6061, 0.8831, 0.0283], ["As", 0.8785, 0.6172, 0.0378], ["Al", 0.0146, 0.2364, 0.9994], ["Ga", 0.2211, 0.0234, 0.0052], ["Al", 0.0291, 0.7216, 0.9988], ["Ga", 0.225, 0.5353, 0.0134], ["Al", 0.5071, 0.2516, 0.9994], ["Ga", 0.7108, 0.0455, 0.9902], ["Al", 0.4474, 0.8487, 0.9733], ["Ga", 0.7938, 0.4477, 0.0019], ["O", 0.8917, 0.2018, 0.9083], ["Ba", 0.4822, 0.1189, 0.5649], ["Sc", 0.9989, 0.559, 0.7169], ["Sc", 0.5513, 0.536, 0.4858], ["O", 0.6314, 0.5962, 0.6352], ["O", 0.5266, 0.9098, 0.4481], ["Ba", 0.3989, 0.7759, 0.5809], ["Sc", 0.7814, 0.639, 0.6681], ["O", 0.2015, 0.5234, 0.5111], ["O", 0.5261, 0.933, 0.9404], ["O", 0.0469, 0.6298, 0.7704], ["N", 0.58, 0.9961, 0.7662], ["O", 0.0645, 0.9243, 0.642], ["O", 0.6228, 0.6073, 0.4308], ["O", 0.1774, 0.3716, 0.7859], ["Sc", 0.2416, 0.7489, 0.9454], ["Ba", 0.9828, 0.2569, 0.456], ["O", 0.9871, 0.4006, 0.848], ["Ba", 0.4408, 0.6159, 0.8131], ["Sc", 0.1759, 0.9695, 0.5999], ["N", 0.8648, 0.6965, 0.7191], ["Ba", 0.4512, 0.3399, 0.7005], ["Sc", 0.0381, 0.4759, 0.515], ["O", 0.6995, 0.5491, 0.8078], ["Sc", 0.7557, 0.0771, 0.8855], ["N", 0.5254, 0.684, 0.7466], ["N", 0.1142, 0.1388, 0.8474], ["O", 0.7757, 0.994, 0.941], ["N", 0.902, 0.259, 0.6191], ["O", 0.154, 0.8064, 0.9017], ["N", 0.7111, 0.2426, 0.5661], ["O", 0.8298, 0.0376, 0.6], ["N", 0.5939, 0.0011, 0.8674], ["O", 0.9551, 0.783, 0.9605], ["N", 0.0741, 0.1082, 0.5851], ["Ba", 0.7399, 0.9787, 0.4707], ["O", 0.0135, 0.9025, 0.7306], ["Ba", 0.0561, 0.7843, 0.4868], ["Sc", 0.2187, 0.5544, 0.6562], ["Sc", 0.2611, 0.2493, 0.9486], ["N", 0.1313, 0.1398, 0.9772], ["Sc", 0.5313, 0.1069, 0.9196], ["Sc", 0.4461, 0.2928, 0.4557], ["Sc", 0.4239, 0.8254, 0.4837], ["O", 0.0083, 0.3061, 0.5339], ["Sc", 0.5363, 0.8523, 0.7298], ["O", 0.2845, 0.2366, 0.4567], ["O", 0.6724, 0.5268, 0.7088], ["Sc", 0.4678, 0.9817, 0.6603], ["Sc", 0.5365, 0.8367, 0.8888], ["O", 0.4065, 0.3369, 0.9719], ["Sc", 0.3981, 0.0781, 0.7434], ["N", 0.6222, 0.1754, 0.9718], ["O", 0.2975, 0.224, 0.7392], ["O", 0.8518, 0.7774, 0.6387], ["Sc", 0.9781, 0.8149, 0.6815], ["O", 0.6024, 0.0479, 0.626], ["Sc", 0.7407, 0.9725, 0.7967], ["Ba", 0.7468, 0.763, 0.9544], ["Ba", 0.217, 0.0705, 0.5048], ["O", 0.7712, 0.2342, 0.4662], ["Ba", 0.5126, 0.5099, 0.943], ["N", 0.0655, 0.8686, 0.8124], ["O", 0.3514, 0.977, 0.6157], ["N", 0.5829, 0.8362, 0.6719], ["Ba", 0.2663, 0.9918, 0.8716], ["N", 0.8169, 0.0928, 0.7606], ["Sc", 0.9699, 0.0846, 0.6384], ["Sc", 0.8915, 0.181, 0.5672], ["Sc", 0.0872, 0.74, 0.8516], ["O", 0.2523, 0.6326, 0.606], ["Sc", 0.7298, 0.1788, 0.6281], ["Ba", 0.7717, 0.4759, 0.5894], ["Sc", 0.9556, 0.0731, 0.7247], ["O", 0.6944, 0.2584, 0.6837], ["O", 0.657, 0.227, 0.8965], ["N", 0.5633, 0.1553, 0.4338], ["Ba", 0.2173, 0.8125, 0.7533], ["N", 0.8919, 0.4949, 0.6629], ["O", 0.1481, 0.4068, 0.6155], ["Sc", 0.7702, 0.6763, 0.8417], ["Sc", 0.2975, 0.5876, 0.4684], ["Ba", 0.3528, 0.4641, 0.5623], ["Sc", 0.1002, 0.3066, 0.7339], ["Sc", 0.5321, 0.6331, 0.6816], ["Sc", 0.0157, 0.3581, 0.6528], ["Sc", 0.7939, 0.3958, 0.7016], ["O", 0.8496, 0.0372, 0.8409], ["N", 0.4239, 0.4719, 0.4449], ["O", 0.3846, 0.5416, 0.6741], ["O", 0.964, 0.9712, 0.4579], ["Sc", 0.9408, 0.7794, 0.7699], ["N", 0.8231, 0.0305, 0.6784], ["Sc", 0.4886, 0.9765, 0.8172], ["N", 0.9309, 0.3946, 0.7421], ["O", 0.1247, 0.1061, 0.4231], ["O", 0.033, 0.1982, 0.6863], ["N", 0.343, 0.0617, 0.8015], ["Sc", 0.0881, 0.4984, 0.8094], ["O", 0.1557, 0.8599, 0.5556], ["O", 0.2975, 0.8986, 0.9736], ["Ba", 0.8193, 0.325, 0.8039], ["O", 0.1479, 0.3425, 0.9187], ["O", 0.6561, 0.71, 0.8865], ["Sc", 0.6855, 0.3146, 0.512], ["N", 0.4323, 0.6539, 0.5066], ["O", 0.4204, 0.7233, 0.939], ["O", 0.4339, 0.8197, 0.8425], ["N", 0.708, 0.4933, 0.5132], ["Sc", 0.0074, 0.0392, 0.8126], ["O", 0.1339, 0.4374, 0.695], ["O", 0.4014, 0.9454, 0.5236], ["O", 0.8005, 0.7521, 0.4599], ["O", 0.1015, 0.68, 0.68], ["Sc", 0.69, 0.0974, 0.7162], ["O", 0.0728, 0.143, 0.7665], ["Sc", 0.2187, 0.1954, 0.797], ["Ba", 0.0031, 0.9853, 0.9331], ["O", 0.7332, 0.4625, 0.9509], ["O", 0.363, 0.1459, 0.9177], ["Sc", 0.7592, 0.2784, 0.94], ["O", 0.1985, 0.6087, 0.8358], ["N", 0.7744, 0.7879, 0.7947], ["O", 0.2903, 0.2431, 0.5548], ["O", 0.9044, 0.3359, 0.9802], ["O", 0.3762, 0.9246, 0.7145], ["Sc", 0.8268, 0.5898, 0.4855], ["Sc", 0.7045, 0.6414, 0.757], ["Ba", 0.9949, 0.5207, 0.9216], ["N", 0.9638, 0.4884, 0.4616], ["N", 0.1449, 0.6268, 0.9774], ["O", 0.2772, 0.7829, 0.4543], ["Ba", 0.0401, 0.7065, 0.595], ["O", 0.1482, 0.6214, 0.4268], ["O", 0.5063, 0.1183, 0.6978], ["Sc", 0.7359, 0.9208, 0.6405], ["Sc", 0.1351, 0.2701, 0.5767], ["Sc", 0.0401, 0.2641, 0.8799], ["O", 0.9407, 0.6135, 0.5318], ["O", 0.9333, 0.6585, 0.8629], ["O", 0.5128, 0.3416, 0.5062]]}, "definitions": "The barrier for holes is the channel's valence edge less the insulator's, and that for electrons is the insulator's conduction edge less the channel's. By our own rule, the glass's valence edge passes over one filled level for every 20 anions, which in oxides usually puts it 0.2 to 0.7 eV under the highest, and with nitrogen can put it further. Its conduction edge passes over up to as many empty levels that are spread over fewer than ten atoms.", "run_times": ["r²SCAN and HSE06 on the channel's crystal in our DFT code (8 atoms): 41 s on 16 vCPUs (AMD EPYC).", "melt, quench and vibrations of the glass with PET-MAD, 6 runs (102 atoms): 1,919 to 2,031 s each on 4 vCPUs (AMD EPYC).", "r²SCAN relaxation of the glass in our DFT code, 6 runs (102 atoms): 151 to 1,035 s each on 16 vCPUs (AMD EPYC, Intel Xeon).", "levels of the glass in our DFT code, once with HSE06 and twice with dielectric-dependent PBE0, 6 runs (102 atoms): 295 to 600 s each on 16 vCPUs (AMD EPYC, Intel Xeon).", "melt and quench of the insulator on the channel with PET-MAD, 10 runs (229 atoms): 680 to 1,162 s each on 16 vCPUs (AMD EPYC, Intel Xeon).", "r²SCAN relaxation of the stack in our DFT code, 10 runs (229 atoms): 217 to 605 s each on 16 vCPUs (AMD EPYC, Intel Xeon)."]}